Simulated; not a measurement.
{"formula": "MnNi12In3", "space_group": "P4/mmm", "property": "electric field gradients and quadrupole couplings", "method": {"name": "r²SCAN", "program": "our DFT code", "known_error": "In our tests on 74 crystals, none a known magnet or with a U, 83 quadrupole couplings lay typically 10% from the measured ones, but small ones can be far off, and in four salts with nearly degenerate d orbitals Fe's Mössbauer splittings were mostly 1.6 to 3 times too large."}, "notes": ["The gradients are for atoms at rest. Vzz is the tensor's principal value of largest size. A coupling is the size of eQVzz/h, for the isotope's tabulated quadrupole moment Q (Stone, IAEA, INDC(NDS)-0833, 2021). A site's number counts its element's sites in the structure's order.", "Spin–orbit coupling is left out, which can move the gradients at and beside In. In our tests it moved some heavy elements' by next to nothing, and Bi's in Bi₂Se₃ by over half.", "The gradients are those of the magnetic state, whose order, uneven filling of the orbitals or slight distortion can give a site a gradient or an asymmetry that the structure's symmetry forbids. Where it makes a site's atoms differ, the largest is given. An NQR line leaves out the hyperfine field of that order, which would split it.", "The remaining notes are on the crystal's structure and ground state.", "r²SCAN can give a metal moments that are too large, or that the real one lacks, and can choose the wrong order."], "caution": "Some of these results are doubtful; see the notes after them.", "structure": {"cell": {"a": 3.668, "c": 14.62}, "sites": [["Mn", "1a", 0, 0, 0], ["Ni", "1c", 0.5, 0.5, 0], ["Ni", "1d", 0.5, 0.5, 0.5], ["Ni", "2h", 0.5, 0.5, 0.2455], ["Ni", "4i", 0, 0.5, 0.1157], ["Ni", "4i", 0, 0.5, 0.372], ["In", "1b", 0, 0, 0.5], ["In", "2g", 0, 0, 0.244]], "relaxed_in": "r²SCAN", "starting_structure": "a guess, made by putting other elements into a known structure and scaling its cell"}, "values": {"sites": {"Mn": {"Vzz_1e21_V_per_m2": -0.01}, "Ni1": {"Vzz_1e21_V_per_m2": 0.59, "asymmetry": 0.0, "isotope": "61Ni", "quadrupole_coupling_size_MHz": 2.29, "highest_NQR_line_MHz": 1.15}, "Ni2": {"Vzz_1e21_V_per_m2": -0.77, "asymmetry": 0.0, "isotope": "61Ni", "quadrupole_coupling_size_MHz": 3.0, "highest_NQR_line_MHz": 1.5}, "Ni3": {"Vzz_1e21_V_per_m2": -0.29, "asymmetry": 0.0, "isotope": "61Ni", "quadrupole_coupling_size_MHz": 1.15, "highest_NQR_line_MHz": 0.574}, "Ni4": {"Vzz_1e21_V_per_m2": -0.57, "asymmetry": 0.63, "isotope": "61Ni", "quadrupole_coupling_size_MHz": 2.24, "highest_NQR_line_MHz": 1.19}, "Ni5": {"Vzz_1e21_V_per_m2": -0.6, "asymmetry": 0.83, "isotope": "61Ni", "quadrupole_coupling_size_MHz": 2.35, "highest_NQR_line_MHz": 1.3}, "In1": {"Vzz_1e21_V_per_m2": -0.3, "asymmetry": 0.0, "Vzz_axis": "along c", "isotope": "115In", "quadrupole_coupling_size_MHz": 5.64, "highest_NQR_line_MHz": 0.94}, "In2": {"Vzz_1e21_V_per_m2": 0.19, "asymmetry": 0.0, "Vzz_axis": "along c", "isotope": "115In", "quadrupole_coupling_size_MHz": 3.5, "highest_NQR_line_MHz": 0.583}}}, "ground_state": {"method": "r²SCAN", "program": "our DFT code", "energy_above_hull_meV_per_atom": 61, "magnetic_order": "ferromagnetic"}, "notes_on_the_results": {"notes": ["At In1, a coarser mesh of k-points changes the gradient by 17%.", "At In2, a coarser mesh of k-points changes the gradient by 21%.", "By Löwdin's projections, In1's p orbital along the axis of Vzz holds 0.87 electrons, and the two across it 0.86 each on average; In2's p orbital along the axis of Vzz holds 0.90 electrons, and the two across it 0.87 each on average. These counts move charge from anions to cations, so they compare only between sites with like neighbours, and to about 0.03 electron. In our tests an imbalance of under 0.2 electron followed the gradient poorly.", "The gradient at Ni1, Ni2, Ni3, Ni4 and Ni5 is less sure than the known error says. In our repeats of gradients over 0.3 × 10²¹ V/m² that passed our other checks, our DFT code's and VASP's sizes differed by over a quarter at 17 of 48 sites of Ni and 12 of 44 of Ir, against 4% of all others.", "At Mn, Ni1, Ni2, Ni3, Ni4 and Ni5, a coarser mesh of k-points may change the gradient by up to a quarter, or by 0.04 × 10²¹ V/m² where it is small.", "At Mn the asymmetry comes out as 0.00, and 55Mn's coupling and highest NQR line as 0.1 and 0.03 MHz. Only Vzz is given as a value, and it shows only that the gradient is near zero, since in a metal so small a one may be mostly the k-mesh's noise.", "Where the asymmetry is near 1, Vzz's sign and axis say little."]}, "run_times": {"this_property": ["Our DFT code, r²SCAN single point with electric field gradients, 2 runs (16 atoms, spin-polarised): 51 s (484 k-points) and 1.7 min (864 k-points) on 16 vCPUs (Intel Xeon).", "Our DFT code, r²SCAN single point (16 atoms, 1,296 k-points, spin-polarised): 2.5 min on 16 vCPUs (Intel Xeon).", "Together these used 80 vCPU-minutes."]}}